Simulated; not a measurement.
{"material": "amorphous Zr₆₇Al₃₃ oxynitride with 49% N", "nominal_atomic_percent": {"Al": 13.34, "N": 29.19, "O": 30.38, "Zr": 27.08}, "how_its_cells_were_made": "The learned potential PET-MAD-S 1.6 cooled 6 melts of about 100 atoms (starting temperature 3800 to 4100 K) at 84 to 270 K/ps, with its pressure corrected to DFT's, to 45% of their starting temperature, and then to 300 K in a few ps. VASP, in r²SCAN+rVV10 without spin, then relaxed each glass's atoms and volume at 0 K. Springs kept the hot anions from pairing. So fast a quench leaves more disorder than a real glass has, and the composition may really crystallise or unmix.", "cell": "Number 4 of 6. One cell's values scatter about the glass's.", "atoms_in_the_cell": {"Al": 14, "N": 30, "O": 32, "Zr": 28}, "structure": {"method": "A learned potential's quench, last relaxed in r²SCAN+rVV10 by our DFT code.", "cubic_cell_side_angstrom": 10.818, "positions_angstrom": {"Al": [[8.15, 8.65, 3.16], [8.85, 5.83, 2.95], [6.83, 6.63, 5.34], [2.99, 8.8, 8.68], [7.26, 0.25, 3.2], [1.16, 10.72, 3.7], [1.61, 3.38, 6.13], [2.4, 6.65, 10.8], [0.53, 6.75, 8.41], [2.19, 1.25, 9.05], [4.61, 10.3, 4.37], [4.07, 7.14, 4.05], [5.42, 8.33, 1.87], [5.93, 10.64, 0.13]], "N": [[3.9, 5.49, 10.67], [2.8, 3.74, 2.19], [5.02, 6.21, 5.36], [1.19, 0.58, 10.44], [10.46, 6.5, 3.9], [10.08, 0.59, 7.9], [0.47, 3.74, 4.75], [2.45, 10.49, 8.08], [1.6, 2.45, 7.75], [1.43, 5.69, 9.52], [5.75, 0.0, 9.08], [6.0, 1.65, 0.4], [2.49, 7.13, 4.94], [8.24, 1.6, 2.3], [4.5, 7.83, 8.26], [9.1, 1.57, 10.35], [9.41, 8.83, 1.79], [2.32, 8.44, 10.33], [0.3, 1.03, 2.35], [5.01, 3.8, 3.72], [8.64, 4.26, 3.85], [7.64, 10.62, 6.94], [9.88, 7.04, 9.47], [2.9, 0.18, 4.4], [5.72, 0.98, 3.96], [10.78, 3.82, 1.89], [7.58, 8.69, 8.88], [3.07, 2.72, 5.25], [10.16, 8.86, 6.92], [7.95, 5.67, 6.45]], "O": [[3.39, 2.39, 9.76], [1.78, 7.82, 7.61], [3.07, 1.13, 1.66], [4.7, 8.73, 3.62], [4.9, 10.44, 6.15], [4.71, 2.08, 7.15], [10.65, 6.22, 6.85], [6.74, 9.45, 2.45], [9.1, 6.18, 1.24], [1.69, 9.43, 2.28], [6.58, 3.43, 5.9], [7.63, 10.16, 0.21], [0.27, 9.21, 4.25], [7.27, 2.13, 8.14], [1.28, 6.4, 1.4], [6.35, 3.89, 9.76], [4.65, 9.65, 0.87], [6.7, 4.19, 1.79], [8.38, 10.03, 4.2], [9.08, 4.1, 9.77], [8.31, 1.71, 5.0], [0.14, 0.89, 4.94], [4.59, 5.05, 7.95], [2.43, 4.83, 6.85], [7.35, 6.08, 8.93], [7.04, 8.1, 6.25], [4.51, 6.67, 2.38], [6.3, 7.43, 0.48], [9.8, 9.71, 10.09], [9.54, 3.59, 7.27], [7.62, 7.01, 3.68], [0.86, 3.39, 10.18]], "Zr": [[6.02, 9.27, 7.64], [3.53, 6.61, 6.78], [6.58, 1.29, 6.22], [0.31, 9.83, 8.6], [4.65, 3.98, 5.81], [9.48, 10.61, 5.93], [5.4, 2.08, 9.27], [9.64, 0.21, 0.97], [7.66, 4.24, 8.05], [3.74, 2.09, 3.39], [10.0, 2.3, 3.63], [2.58, 10.13, 0.7], [6.98, 3.11, 3.68], [0.61, 7.69, 5.53], [7.62, 2.82, 0.48], [3.12, 0.88, 6.38], [10.47, 5.18, 10.8], [0.27, 7.96, 2.44], [2.69, 4.22, 8.92], [1.43, 2.33, 1.08], [5.48, 6.38, 9.59], [8.6, 7.4, 7.62], [4.68, 4.74, 1.75], [1.19, 4.82, 3.06], [9.67, 4.83, 5.61], [8.42, 8.04, 10.73], [10.33, 2.46, 8.82], [8.14, 0.08, 9.01]]}}, "density": {"method": "The volume that VASP's r²SCAN+rVV10 gave after the learned potential's quench.", "known_error": "It was 4% from the measured density (root mean square) in 45 oxide glasses and dense films.", "g_per_cm3": 5.07}, "thermal_conductivity": {"method": "Calculated by the harmonic theory of Allen and Feldman, in r²SCAN+rVV10 without spin, by our plane-wave PAW DFT code. That relaxed the cell's atoms again at its volume, to 0.003 eV/Å, and found its force constants by perturbation theory, at 500 eV and Γ. They were interpolated to 4×4×4 wavevectors, with the long-ranged forces of the Born charges. A mode's diffusivity sums its couplings to the others by the heat flux, and we gave that sum's delta function a Gaussian's standard deviation of 1.2 meV, which is four spacings of the lower half of the modes. The modes have Bose–Einstein statistics, and the structure is frozen at every temperature. Anharmonicity, the long free paths of sound waves, any electrons' heat and a film's interfaces are left out.", "known_error": "It usually reads low, and it failed its check on films. For about 55 bulk oxide glasses at room temperature, it gave a median 0.8 of the measured value, and 0.65 to 1.1 for eight in ten. About a quarter of those were measured as diffusivities, which we multiplied by our own heat capacities. For 19 oxide and nitride films the median was 0.8 too, but that range was 0.5 to 1.6, and it predicted the changes between one laboratory's films no better than assuming none. In–Zn and In–Ga–Zn oxides read 0.45 to 0.75, and no oxide of Hf or Zr could be checked. Other temperatures are nearly unchecked, and the cold values can be much lower still, as Si₃N₄'s was at 100 K.", "at_300_k_w_per_m_k": 0.995, "along_x_y_and_z_at_300_k_w_per_m_k": [0.968, 1.03, 0.99], "by_temperature_w_per_m_k": {"100 K": 0.445, "150 K": 0.651, "200 K": 0.804, "250 K": 0.915, "300 K": 0.995, "400 K": 1.1, "500 K": 1.15, "600 K": 1.19}}, "dielectric_response": {"method": "Perturbation theory in r²SCAN+rVV10 by our DFT code, on a shifted 2×2×2 mesh, with the ions' part from the harmonic modes at Γ. One soft mode can dominate that part in a cell.", "known_error": "These weren't themselves checked against measurements. In 356 oxide cells both constants were a median 2% above those of a method in VASP, whose static constant erred by about 25% against measured oxides. That one was 1.6 to 1.8 times too high for five of nine films with much La or Zr, and only 0.4 to 0.6 of the four highest measured constants, those of Nb₂O₅, SrTa₂O₆, LaLuO₃ and a bismuth borate.", "electronic_dielectric_constant": 5.73, "static_dielectric_constant": 22.4, "mean_born_charges_e": {"Al": 2.92, "N": -3.15, "O": -2.56, "Zr": 4.84}}, "notes_on_the_results": {"remarks": ["2 of the 6 melts showed Bragg peaks at first, and ended amorphous only when cooled again, faster."]}, "run_times": ["r²SCAN+rVV10 relaxation, perturbation theory with a field and Allen–Feldman sums in our DFT code (104 atoms): 609 s on 16 vCPUs (AMD EPYC)."]}